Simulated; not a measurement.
{"formula": "FeIn2SbO7", "space_group": "Imma", "property": "lattice thermal conductivity", "of": {"temperature_K": 300}, "method": {"name": "harmonic phonons by finite displacements in r²SCAN+U", "program": "Our DFT code for the forces and phonopy 4.13 for the interpolation, with our own scripts for the force constants and sums", "known_error": "In our tests of r²SCAN, 11 of 136 crystals with a measured structure had an imaginary mode, and in 7 crystals whose lowest mode was at 20i to 73i cm⁻¹, VASP's lay within 9 cm⁻¹ of it."}, "notes": ["Wavevectors q are in the reciprocal axes of the conventional cell.", "The values leave out spin–orbit coupling.", "The remaining notes are on the crystal's structure and ground state.", "In our tests on oxides, the gap in r²SCAN with a U missed measured ones by 0.5 eV on average, and was about as often too wide as too narrow.", "r²SCAN+U can choose the wrong magnetic order, or give one to a crystal that really has none."], "values": {"conductivity_W_per_m_K": null}, "structure": {"cell": {"a": 7.099, "b": 7.174, "c": 10.047}, "sites": [["Fe", "4c", 0.25, 0.25, 0.25], ["In", "4a", 0, 0, 0], ["In", "4d", 0.25, 0.25, 0.75], ["Sb", "4b", 0, 0, 0.5], ["O", "4e", 0, 0.25, 0.1502], ["O", "4e", 0, 0.25, 0.576], ["O", "4e", 0, 0.25, 0.8678], ["O", "16j", 0.2051, 0.0322, 0.372]], "relaxed_in": "r²SCAN+U (U = 2.5 eV on Fe)", "starting_structure": "a calculated one from the Alexandria database"}, "ground_state": {"method": "r²SCAN+U", "program": "our DFT code", "energy_above_hull_meV_per_atom": 84, "magnetic_order": "antiferromagnetic"}, "notes_on_the_results": {"notes": ["No conductivity was calculated, since the Boltzmann equation needs every phonon to be real.", "There are imaginary modes at 3 of the 5 wavevectors that were calculated. The lowest calculated mode is 112i cm⁻¹ at the zone-boundary point q = (0, 0, 1). It has 91% of its kinetic energy on O. O moves furthest. So the crystal would distort at 0 K, unless zero-point motion prevents it. Heat can make such a structure stable, which harmonic phonons can't show."]}, "run_times": {"this_property": ["Our DFT code, r²SCAN+U single point, 94 runs (spin-polarised): from 16 s (22 atoms, 128 k-points) to 2.6 min (44 atoms, 64 k-points) on 16 vCPUs, summing to 97 min.", "Our DFT code, PBEsol+U single point, 4 runs (22 atoms, spin-polarised): from 7 s (3×3×3 k-mesh, light settings) to 15 s (48 k-points) on 4 vCPUs (AMD EPYC), summing to 46 s.", "Our DFT code, PBEsol+U single point, 2 runs (22 atoms, spin-polarised): 9 s (144 k-points) and 18 s (6×6×6 k-mesh) on 16 vCPUs.", "Our DFT code, PBEsol+U search for the lowest filling of the orbitals, 2 runs (22 atoms, 2×2×2 k-mesh, spin-polarised, light settings): 7 s each on 4 vCPUs (AMD EPYC).", "Our DFT code, PBEsol+U relaxation (22 atoms, 72 k-points, spin-polarised, 5 steps): 17 s on 16 vCPUs (AMD EPYC).", "Our DFT code, PBEsol+U single point with band energies, 3 runs (22 atoms, 144 k-points, spin-polarised): from 10 s (bands at 17 k-points) to 40 s (bands at 142 k-points) on 16 vCPUs, summing to 63 s.", "Our DFT code, PBEsol+U DFPT permittivity and Born charges with their ground state (22 atoms, 144 k-points, 6×6×6 k-mesh for the density and further k-points of its own for the field's response, spin-polarised): 7.2 min on 16 vCPUs (Intel Xeon).", "phonopy, phonon spectrum and thermal properties from given force constants (22 atoms): 19 s on 4 vCPUs (Intel Xeon).", "phonopy, phonon density of states from given force constants (22 atoms): 8 s on 4 vCPUs (Intel Xeon).", "Together these used 28 vCPU-hours."]}}